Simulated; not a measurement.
{"formula": "FeCoNi2", "space_group": "I4/mmm", "property": "orbital make-up of the electronic states", "method": {"name": "r²SCAN, with Löwdin's projections of the states", "program": "our DFT code", "known_error": "In our tests on 61 crystals, our DFT code and VASP agreed within 0.05 eV on a centre and 1 point on a share nine times in ten, but another choice of orbitals often changes a share by 10 to 60% of itself, and typically moves a centre by 0.1 eV, or by 0.3 for an early metal's d and 0.7 for a metal's p."}, "notes": ["Our DFT code projects the states on free atoms' orbitals, made orthogonal by Löwdin's method, and our own script averages over energy, so counts and shares are approximate.", "A shell's centre is the mean energy of the middle 80% of its filled states, over all its element's atoms, and its marks are the means around their 10% and 90% points. Its count includes its share of the bonds, so a formally empty shell has one too.", "Energies are from the Fermi level, and states are counted down to −12 eV. A shell may have gaps between its marks, so its centre is a mean and needn't be a level. Weight in a distant band can pull a mark far out, and the centre too.", "Densities of states are of both spins, and are converged to about 5%, except beside narrow peaks and in dips. Those at the Fermi level are averaged over about 0.1 eV, so beside a steep edge they take in its tail.", "The rest of the states lies in shells that aren't named, such as most elements' outer s, or in no orbital, as between the atoms. Most metals' empty p shells aren't projected on, so their neighbours' counts and shares take in part of that weight.", "The remaining notes are on the crystal's structure and ground state.", "r²SCAN puts the magnetic metals Cr, Fe and Co too low in energy beside many of their compounds, so one that has been made can seem unstable, most of all where that element is among its competing phases.", "r²SCAN can give a metal moments that are too large, or that the real one lacks, and can choose the wrong order."], "structure": {"cell": {"a": 3.484, "c": 7.164}, "sites": [["Fe", "2a", 0, 0, 0], ["Co", "2b", 0, 0, 0.5], ["Ni", "4d", 0, 0.5, 0.25]], "relaxed_in": "r²SCAN", "starting_structure": "a calculated one from the Alexandria database"}, "values": {"filled_shells": {"Fe 3d": {"electrons_per_atom": 6.7, "centre_eV": -3.22, "lower_mark_eV": -5.1, "upper_mark_eV": -1.1}, "Co 3d": {"electrons_per_atom": 7.8, "centre_eV": -2.59, "lower_mark_eV": -4.7, "upper_mark_eV": -0.7}, "Ni 3d": {"electrons_per_atom": 8.8, "centre_eV": -2.27, "lower_mark_eV": -4.3, "upper_mark_eV": -0.9}}, "states_at_the_fermi_level_per_eV_per_atom": 0.58, "mean_states_per_eV_per_atom_in_ranges_from_the_fermi_level": {"−1.5 to 0 eV": 1.59, "−0.3 to 0 eV": 0.77, "0 to 0.3 eV": 0.36, "0 to 1.5 eV": 0.8}, "shares_at_the_fermi_level_percent": {"Co 3d": 37, "Ni 3d": 34, "Fe 3d": 12, "the rest": 17}, "states_at_the_fermi_level_per_eV_per_atom_of_its_element": {"Fe 3d": 0.27, "Co 3d": 0.87, "Ni 3d": 0.4}}, "ground_state": {"method": "r²SCAN", "program": "our DFT code", "energy_above_hull_meV_per_atom": 27, "magnetic_order": "ferromagnetic"}, "notes_on_the_results": {"notes": ["Within 1.5 eV of the Fermi level the density of states, per eV and atom and averaged over about 0.1 eV, is highest (3.41) at −1.25 eV. It stays above half of that from −1.98 to −1.02 eV, which reaches beyond those 1.5 eV. Within 1.5 eV of the Fermi level it is lowest (0.28) at +0.30 eV."]}, "run_times": {"this_property": ["Our DFT code, r²SCAN single point with density of states (4 atoms, 11×11×11 k-mesh, 21×21×21 k-mesh for the density of states, spin-polarised): 24 s on 16 vCPUs (AMD EPYC)."]}}